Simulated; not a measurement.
{"material": "amorphous Si₀.₆Sn₀.₄O₂ on GaN", "family": "amorphous insulators on GaN and silicon carbide", "design": {"channel": "GaN", "host": "Si", "guest": "Sn", "share": 0.4, "nitrogen": 0}, "what": "one cell of amorphous Si₀.₆Sn₀.₄O₂", "formula": "Sn15O76Si23", "method": "Quenched from the melt with the learned potential PET-MAD, which also gave the vibrations, and relaxed with its cell in r²SCAN (our DFT code). The gap with vibrations is from one snapshot, so its difference from the gap at rest is noisy. A gap is at Γ. It passes over one filled level for every 20 anions, and up to as many empty ones that are spread over fewer than ten atoms. The optical permittivity is from r²SCAN in VASP.", "check_against_measurements": {"summary": "Barriers for holes were compared with 18 photoemission values from three groups, mostly of simple oxides on GaN. A change of insulator within one group's values was 0.63 eV off, against 1.03 eV for predicting no change, but among the metal oxides alone it was hardly better than predicting no change. Barriers for electrons failed the same check (1.6 eV off, no better than no change), and oxynitrides, the interface's own dipole and the other properties are unchecked.", "properties": {"barrier for holes": {"bar": "missed, with an error in a change of 0.63 eV, where 0.5 was allowed and predicting no change gives 1.03", "least_change_taken_as_resolved": "0.65 eV"}}, "failed": {"barrier for electrons": "an error in a change of 1.63 eV, against a bar of 0.50 and 1.60 for predicting no change"}}, "known_limit": "Against 12 measured cases on GaN and SiC, ten of this method's conduction edges were within about 0.8 eV, as often high as low. MgO's was about 3 eV too low, and that of an oxide of Al and Ti 1.5 eV too high. So a change in the barrier for electrons between insulators was no better than predicting none.", "caveats": ["By our own rule, a cell is partly crystallised if its cations' strongest Bragg peak is over half a perfect crystal's. Glassy ones have 0.15 to 0.4 of it, and some lie between.", "The hybrid's gaps of these glasses can miss those of real films by about 2 eV either way. Silica's is 9.9 eV against a measured 8.9 (Afanas'ev and Stesmans, 2000), and MgO's barriers on GaN are 2.3 eV for holes and 0.1 for electrons, against a measured 1.2 and 2.8 (Supardan and colleagues, 2019)."], "quench_ps": 13.8, "partly_crystallised": false, "density_g_cm3": 3.205, "optical_permittivity_zz": 2.456, "gap_ev": {"r2scan": 2.986, "hse06": 4.105, "dielectric_dependent_pbe0": 6.467, "dielectric_dependent_pbe0_with_vibrations": 6.282}, "cations": {"Si": {"anions_around": 4.0, "median_bond_angstrom": 1.622}, "Sn": {"anions_around": 4.667, "median_bond_angstrom": 1.966}}, "largest_force_left_ev_angstrom": 0.05, "structure_from_learned_potential": {"lattice_angstrom": [[12.358, 0.0, 0.0], [0.0, 12.358, 0.0], [0.0, 0.0, 12.358]], "sites_fractional": [["O", 0.6603, 0.8268, 0.406], ["O", 0.7567, 0.3897, 0.5462], ["O", 0.9146, 0.6371, 0.1476], ["Sn", 0.8653, 0.8848, 0.1142], ["Si", 0.3454, 0.972, 0.7761], ["O", 0.4045, 0.4708, 0.8025], ["O", 0.028, 0.2502, 0.1687], ["Si", 0.467, 0.0589, 0.9824], ["Si", 0.3437, 0.9072, 0.1331], ["O", 0.0958, 0.6875, 0.2588], ["Si", 0.3849, 0.3655, 0.7281], ["O", 0.2786, 0.0641, 0.7099], ["O", 0.0107, 0.598, 0.9707], ["Si", 0.7079, 0.3907, 0.6642], ["Si", 0.61, 0.095, 0.4895], ["Si", 0.5627, 0.5776, 0.6574], ["Sn", 0.3357, 0.6885, 0.5197], ["O", 0.7933, 0.4552, 0.7509], ["Si", 0.1093, 0.755, 0.374], ["O", 0.1532, 0.3656, 0.9896], ["O", 0.3448, 0.5444, 0.4519], ["O", 0.2307, 0.753, 0.4194], ["Sn", 0.5413, 0.724, 0.1394], ["Sn", 0.1019, 0.3735, 0.8223], ["O", 0.9352, 0.2623, 0.5512], ["O", 0.7362, 0.1153, 0.5134], ["O", 0.2631, 0.3218, 0.7633], ["Si", 0.5763, 0.8457, 0.5014], ["O", 0.2498, 0.9468, 0.213], ["Sn", 0.8069, 0.4287, 0.932], ["O", 0.7033, 0.3108, 0.9219], ["O", 0.8285, 0.6858, 0.649], ["O", 0.0207, 0.4258, 0.6896], ["O", 0.4653, 0.2638, 0.7477], ["O", 0.3842, 0.0523, 0.8767], ["Sn", 0.0073, 0.3768, 0.0784], ["Sn", 0.5974, 0.9375, 0.7339], ["O", 0.4908, 0.2476, 0.2444], ["O", 0.2909, 0.8405, 0.0323], ["O", 0.9571, 0.5418, 0.3266], ["O", 0.9973, 0.9658, 0.1321], ["O", 0.3777, 0.3985, 0.6033], ["O", 0.5963, 0.0912, 0.7564], ["Si", 0.0832, 0.6329, 0.8684], ["O", 0.4337, 0.8288, 0.1898], ["O", 0.2425, 0.6779, 0.6508], ["O", 0.6504, 0.8231, 0.6203], ["O", 0.6747, 0.185, 0.1781], ["O", 0.1474, 0.7385, 0.9068], ["O", 0.5393, 0.1764, 0.5671], ["Sn", 0.1011, 0.9867, 0.2502], ["Sn", 0.245, 0.1698, 0.8259], ["O", 0.4042, 0.0153, 0.0875], ["O", 0.7542, 0.9634, 0.0321], ["O", 0.443, 0.9071, 0.7201], ["O", 0.8865, 0.7784, 0.9984], ["O", 0.5812, 0.0974, 0.3619], ["O", 0.0791, 0.4952, 0.1584], ["O", 0.355, 0.7033, 0.8807], ["Si", 0.0148, 0.2329, 0.2989], ["Si", 0.9238, 0.6169, 0.4277], ["O", 0.8881, 0.2175, 0.3283], ["Si", 0.569, 0.2018, 0.6928], ["O", 0.5899, 0.4519, 0.6716], ["O", 0.6477, 0.6852, 0.2498], ["O", 0.3618, 0.4169, 0.0258], ["O", 0.4405, 0.6189, 0.6481], ["O", 0.8061, 0.8346, 0.2517], ["O", 0.5692, 0.9745, 0.5345], ["O", 0.6349, 0.7866, 0.0294], ["O", 0.6973, 0.8726, 0.8374], ["O", 0.4151, 0.4757, 0.2233], ["Si", 0.3011, 0.4316, 0.5014], ["Si", 0.6647, 0.8955, 0.9649], ["Si", 0.7332, 0.7528, 0.3233], ["Sn", 0.3643, 0.3354, 0.2726], ["O", 0.8011, 0.5872, 0.9546], ["O", 0.4618, 0.7885, 0.4944], ["Si", 0.4557, 0.4778, 0.0983], ["Sn", 0.0358, 0.3777, 0.5199], ["O", 0.1782, 0.4426, 0.5437], ["Si", 0.898, 0.6499, 0.0173], ["O", 0.6693, 0.2886, 0.3696], ["Si", 0.7023, 0.7001, 0.6474], ["O", 0.9318, 0.5252, 0.5258], ["O", 0.2592, 0.29, 0.1645], ["O", 0.636, 0.6276, 0.5562], ["Si", 0.6073, 0.2072, 0.2901], ["O", 0.8098, 0.6762, 0.3999], ["O", 0.0194, 0.7015, 0.4559], ["Si", 0.0161, 0.5898, 0.2191], ["O", 0.1712, 0.5351, 0.8365], ["O", 0.0871, 0.1234, 0.3232], ["O", 0.4712, 0.6043, 0.0679], ["O", 0.5694, 0.4156, 0.0821], ["O", 0.0685, 0.8774, 0.3567], ["O", 0.9655, 0.3897, 0.9104], ["O", 0.0053, 0.6527, 0.767], ["Sn", 0.9146, 0.5529, 0.6863], ["O", 0.631, 0.6506, 0.7481], ["O", 0.2962, 0.2147, 0.9695], ["O", 0.555, 0.9672, 0.9466], ["Si", 0.2657, 0.7922, 0.9148], ["Sn", 0.3192, 0.6004, 0.7664], ["Si", 0.2701, 0.3227, 0.0383], ["O", 0.3133, 0.3316, 0.4179], ["O", 0.5184, 0.1753, 0.9923], ["O", 0.8484, 0.397, 0.0851], ["Sn", 0.6273, 0.2711, 0.0546], ["O", 0.0673, 0.3324, 0.3687], ["O", 0.26, 0.8896, 0.8273], ["O", 0.6789, 0.271, 0.705], ["O", 0.0929, 0.2122, 0.8201], ["Sn", 0.8021, 0.2547, 0.4587]]}, "structure_after_r2scan": {"lattice_angstrom": [[12.171, -0.018, -0.194], [-0.018, 12.452, -0.337], [-0.194, -0.337, 12.466]], "sites_fractional": [["O", 0.6554, 0.8132, 0.4108], ["O", 0.7703, 0.387, 0.5557], ["O", 0.912, 0.632, 0.1548], ["Sn", 0.8665, 0.8827, 0.1348], ["Si", 0.3433, 0.9673, 0.7796], ["O", 0.397, 0.4666, 0.798], ["O", 0.0221, 0.2472, 0.1664], ["Si", 0.4741, 0.0598, 0.9836], ["Si", 0.3534, 0.9137, 0.1311], ["O", 0.0985, 0.6875, 0.2624], ["Si", 0.3796, 0.3597, 0.7206], ["O", 0.2771, 0.0562, 0.7114], ["O", 0.0112, 0.6029, 0.9796], ["Si", 0.7071, 0.3902, 0.6648], ["Si", 0.6071, 0.0923, 0.4798], ["Si", 0.5638, 0.581, 0.6569], ["Sn", 0.3353, 0.6833, 0.5283], ["O", 0.7896, 0.4583, 0.7569], ["Si", 0.1124, 0.7588, 0.3776], ["O", 0.1505, 0.3644, 0.9861], ["O", 0.3457, 0.5386, 0.4562], ["O", 0.234, 0.7501, 0.4282], ["Sn", 0.5427, 0.7246, 0.1324], ["Sn", 0.0937, 0.3757, 0.82], ["O", 0.9476, 0.2567, 0.5456], ["O", 0.7359, 0.1139, 0.5078], ["O", 0.2549, 0.3176, 0.7502], ["Si", 0.5722, 0.8462, 0.5028], ["O", 0.2627, 0.9596, 0.2118], ["Sn", 0.8011, 0.4274, 0.9314], ["O", 0.6936, 0.3114, 0.918], ["O", 0.8269, 0.6873, 0.6432], ["O", 0.0145, 0.4281, 0.6874], ["O", 0.4615, 0.2596, 0.7416], ["O", 0.3853, 0.0444, 0.8829], ["Sn", 0.0057, 0.37, 0.0778], ["Sn", 0.5987, 0.9381, 0.7563], ["O", 0.4923, 0.2581, 0.2455], ["O", 0.2939, 0.8526, 0.0264], ["O", 0.9644, 0.5428, 0.3294], ["O", 0.0014, 0.9628, 0.1455], ["O", 0.3794, 0.3868, 0.5966], ["O", 0.5992, 0.0907, 0.7451], ["Si", 0.0773, 0.6332, 0.8759], ["O", 0.4376, 0.8303, 0.1867], ["O", 0.2357, 0.6701, 0.6516], ["O", 0.6492, 0.8324, 0.624], ["O", 0.6774, 0.1908, 0.1785], ["O", 0.144, 0.7412, 0.9088], ["O", 0.5365, 0.1741, 0.5594], ["Sn", 0.1144, 0.9897, 0.2585], ["Sn", 0.2356, 0.172, 0.8133], ["O", 0.4246, 0.0141, 0.0901], ["O", 0.7536, 0.9598, 0.0539], ["O", 0.4443, 0.9044, 0.7237], ["O", 0.8794, 0.7754, 0.0155], ["O", 0.5807, 0.1032, 0.3524], ["O", 0.0785, 0.4914, 0.1594], ["O", 0.3535, 0.7041, 0.8798], ["Si", 0.0135, 0.2322, 0.2956], ["Si", 0.9273, 0.6202, 0.4288], ["O", 0.8894, 0.2032, 0.3273], ["Si", 0.5668, 0.1987, 0.686], ["O", 0.5909, 0.4563, 0.6663], ["O", 0.6533, 0.6845, 0.2385], ["O", 0.3653, 0.4133, 0.0207], ["O", 0.4378, 0.6165, 0.6548], ["O", 0.8095, 0.8355, 0.2688], ["O", 0.563, 0.9748, 0.5132], ["O", 0.6243, 0.7874, 0.02], ["O", 0.7117, 0.8725, 0.8455], ["O", 0.4146, 0.4834, 0.2196], ["Si", 0.3007, 0.4272, 0.4991], ["Si", 0.672, 0.8932, 0.9706], ["Si", 0.7338, 0.7489, 0.3264], ["Sn", 0.3645, 0.3461, 0.2671], ["O", 0.7952, 0.5832, 0.9645], ["O", 0.4585, 0.7841, 0.5034], ["Si", 0.4584, 0.4784, 0.0971], ["Sn", 0.0333, 0.3828, 0.5177], ["O", 0.18, 0.4407, 0.5479], ["Si", 0.8952, 0.6482, 0.027], ["O", 0.6752, 0.2916, 0.3736], ["Si", 0.6994, 0.7084, 0.645], ["O", 0.9391, 0.5325, 0.5249], ["O", 0.2616, 0.2921, 0.1543], ["O", 0.6288, 0.6305, 0.5557], ["Si", 0.6088, 0.2122, 0.2888], ["O", 0.8083, 0.67, 0.3991], ["O", 0.0179, 0.7135, 0.4549], ["Si", 0.0178, 0.5873, 0.223], ["O", 0.1652, 0.5355, 0.8395], ["O", 0.0994, 0.133, 0.3204], ["O", 0.4708, 0.6011, 0.0629], ["O", 0.5755, 0.4188, 0.0886], ["O", 0.0835, 0.8831, 0.36], ["O", 0.9603, 0.3903, 0.911], ["O", 0.9907, 0.6486, 0.7795], ["Sn", 0.9049, 0.552, 0.6837], ["O", 0.635, 0.6601, 0.7462], ["O", 0.2949, 0.2151, 0.9561], ["O", 0.5676, 0.973, 0.937], ["Si", 0.2641, 0.7951, 0.9113], ["Sn", 0.3131, 0.596, 0.7664], ["Si", 0.271, 0.3223, 0.0308], ["O", 0.3047, 0.3331, 0.405], ["O", 0.5226, 0.1773, 0.9958], ["O", 0.8426, 0.3857, 0.0812], ["Sn", 0.637, 0.2763, 0.0574], ["O", 0.0575, 0.3398, 0.3649], ["O", 0.2563, 0.8837, 0.8208], ["O", 0.6755, 0.2734, 0.7014], ["O", 0.0823, 0.2154, 0.8103], ["Sn", 0.8073, 0.2468, 0.4591]]}, "run_times": ["r²SCAN and HSE06 on the channel's crystal in our DFT code (4 atoms): 11 s on 16 vCPUs (Intel Xeon).", "melt, quench and vibrations of the glass with PET-MAD, 6 runs (114 atoms): 1,793 to 2,736 s each on 4 vCPUs (AMD EPYC).", "r²SCAN relaxation of the glass in our DFT code, 6 runs (114 atoms): 236 to 503 s each on 16 vCPUs (AMD EPYC).", "levels of the glass in our DFT code, once with HSE06 and twice with dielectric-dependent PBE0, 6 runs (114 atoms): 287 to 449 s each on 16 vCPUs (AMD EPYC).", "melt and quench of the insulator on the channel with PET-MAD, 10 runs (297 atoms): 664 to 1,768 s each on 16 vCPUs (AMD EPYC, Intel Xeon).", "r²SCAN relaxation of the stack in our DFT code, 10 runs (387 atoms): 360 to 1,059 s each on 16 vCPUs (AMD EPYC, Intel Xeon)."]}